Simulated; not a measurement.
{"film": "amorphous In–Ga–Zn oxide (In:Ga:Zn = 4:2:3)", "defect": "a proton", "series": "Protons in whole cells of amorphous In–Ga–Zn oxides, from film to film", "method": "Plane-wave PAW DFT in our DFT code, at the one k-point (¼, ¼, ¼) and at the film's own fixed lattice. r²SCAN found the structures, with the middle of a smooth cutoff at 330 eV in the searches and then at 540 eV. HSE06, DD-PBE0 and HISS are single points at those structures, at 510 eV. DD-PBE0 has 1/ε∞ = 0.267 of exact exchange, by the film's calculated ε∞, and HISS is a double range-separated hybrid. An even number of electrons was relaxed without spin, and then tested for a lower magnetic state in r²SCAN, but not in the hybrids. \"HSE06, relaxed\" has each structure converged again in HSE06. The search alone was at the k-point (½, ½, ½). A site is named by the metals about its O in the perfect film. The proton was relaxed from three starts on every O, and from more on the lower ones, with no anneal of the film. The hydride was relaxed in holes throughout the cell, and again about the lowest. A minimum or a hop wasn't kept if its atoms that move over 0.5 Å are 20 or more, and form a chain across the cell, and so join their own images. A glass can relax for good when it's disturbed. So at low or limiting minima the defect was undone and the film relaxed, and any gain of over 0.05 eV was added back there, and at each minimum that is nearer to that film than to the first. That test can miss a gain, so a low site may still owe some of its depth to one. It can also find a gain that a form hadn't taken, which puts that form too high. At −1, H was also searched throughout the cell as a hydroxyl beside two electrons that metals trap, mostly by drawing two metals together as the O between them made way. That search was at (¼, ¼, ¼), and passed over any form whose undoing left the glass itself lower. Each such form has its own correction for images. It had no hops, so how fast it arises is unknown. Hops between those minima were then tried in rounds, the likeliest to carry the flow first, by nudged elastic bands or from guessed saddles, and each saddle was converged and relaxed down both sides. It gets the lesser of their gains, and lies no lower than either. A converged elastic band also joins its own ends, at its top, and a low one that failed to was run longer, with twice the images. A band can step over a narrow saddle or a gain, or pass through a minimum or a hop that spans the cell, and so may join its ends too low. The search paired only minima whose O lie within 3.5 Å in the perfect film, and tried at most two hops between two O. But the film can shift two O together, so a last stage also allowed pairs whose O lie further apart, and any hop that was guessed to be low. It tried those that were likely to lower the way across, in up to six rounds. The long-range barrier is the top of the lowest way that was found from a site to its own periodic image, over the cell's lowest site, without the zero-point energy. The diffusivity D is that of one defect in equilibrium on the whole periodic network, as the mean of three axes. The search aims at the lowest way in any direction, so D is often that of one channel, which repeats from cell to cell. Rates are from harmonic transition-state theory with quantum modes and no thermal expansion, times Skodje and Truhlar's tunnelling factor for a parabolic barrier. A prefactor is one saddle's rate divided by exp(−barrier/kT), so it includes the zero-point energy, which the barrier leaves out. Every method's rate has r²SCAN's prefactor, in which any other mode within 15 cm⁻¹ of zero counts as 15. The modes are the whole cell's, at the search's settings. A site's share of the time includes its vibrations' free energy, and a rate from the lowest site counts only for that site's share. Only the sites and saddles that matter most were converged at 540 eV, and have their own hybrids and modes. The rest keep the search's energies, moved as those moved on average, though a hybrid can reorder them by a few tenths of an eV. A linear fit of ours, of the hybrids' energies to interatomic distances, then picked any further minima of charge +1 that a hybrid might put under the lowest, and up to three of those were converged too. One was passed over if it lay in another relaxed film, or if its own or a neighbour's undoing showed a gain in r²SCAN, or by that fit one of over half its depth in a hybrid. No value is the fit's. It also picked saddles to converge, where their assumed heights made a hybrid's way across seem too low or too high. A step's free energy is never taken as lower than that of either end. Where unconverged minima more than halved D in that way, the weightiest were converged too. A missed hop would make D too low, and a missed deeper site too high. A real film also has rarer and deeper sites than one cell, and other defects that trap, so fewer defects should move more slowly there. A formation energy has the Fermi level at the same method's conduction edge, with the atoms at rest, counts O from ½O₂ and H from ½H₂, and has Kumagai and Oba's correction for a charge's images, as the mean over the cell's converged structures at that charge. The level is the Fermi level at which the lowest forms that were found at the two charges tie, wherever they lie in the cell. It's counted from that edge, so one in the gap is negative. D at the edge is for the Fermi level at the conduction edge, if the proton freely becomes the cell's lowest hydride or, where that was searched, its lowest hydroxyl beside two trapped electrons, which are assumed not to move. It counts H's own three modes in each. A hydride can in fact hop, which may raise it by several decades where the (+1/−1) level is in the gap, while a lower form at −1 would lower it. In, Ga and Zn count as bonded to O within 2.65, 2.35 and 2.5 Å, and to H within 2.45, 2.2 and 2.25. A bond to O is broken or made if it passes that by 0.15 Å on both sides.", "film's_making": "The film is modelled by 6 cubic, periodic and stoichiometric cells of 168 atoms, with no surface and no hydrogen of their own. A learned potential cooled each from a melt, at 10 K/ps from 1,900 to 700 K, at no pressure. 2 more of this film's cells were dropped for beginning to crystallise. r²SCAN relaxed the cells to zero pressure, though a cube keeps a shear stress of about 1 GPa, and aged them: it put a vacancy (neutral, and +2) or a proton at each O, or a hydride beside each metal atom, relaxed, undid that and relaxed again, and kept any form that was over 0.04 eV lower with no O–O or metal–metal bond. A wider search can still find lower ones. A sputtered or ALD film isn't made so, and its structure may differ.", "known_errors": "In six cells of different compositions, r²SCAN's search went on with more starts at every O and about 70% more hops, but within its limits on which minima it pairs. That moved the barrier by at most 0.04 eV (3%), and D at 300 °C by at most 0.4 of a decade. An anneal by a learned potential, of 32 ps at up to 900 K, then led to a deeper site in two, by 0.12 and 0.18 eV (9 and 15% of the barrier, and about a decade in D), or in all six, by up to 0.5, if changes that span the cell count. In 14 cells the lowest site and the two weightiest saddles were converged again in a cell eight times as large, in r²SCAN at the lower cutoff and with no new search. The heights of 27 saddles moved by 0.12 eV (root mean square; 9% of the mean barrier), and by up to 0.3, while 1 didn't converge. None of those cells was of lowered density. Some of a site's depth in a hybrid may be a gain of the film's that r²SCAN lacks. The remaining tests were of single hops in such films. At the full cutoff and with opposite finite differences, 12 hops' r²SCAN prefactors moved by 0.08 of a decade (root mean square; 20%), but the harmonic approximation itself wasn't tested. At the same structures, 31 r²SCAN barriers differed in VASP by 0.05 eV (root mean square; 6%). Against the RPA at the same structures, 36 barriers of defects with H were on average 12% lower in r²SCAN, and 7 to 8% in HSE06 and DD-PBE0, while HISS's scattered by 12%. For 24 of bare vacancies, the root mean square difference was 5% in HSE06 and DD-PBE0, 10% in r²SCAN and 14% in HISS.", "lab_check": "For H⁺ in crystalline In₂O₃, HSE06's diffusivity at 450 °C was 6 times the measured one, within our bar of 30 times, but its activation energy was 44% (0.21 eV) too high, which misses our bar of 25%. In amorphous InGaZnO₄, HSE06's diffusivity (a geometric mean of eight cells) was off from four measured ones by a factor of 12 (from the logarithms' root mean square), within the bar of 30, being about 12 times too low at 100 °C and 19 times too high at 400. Its activation energy was 54% (0.44 eV) over the slope through those four, which misses the bar of 25%, and the other methods' were 46 to 68% over. The search was widened after the first comparison, in which HSE06 had a factor of 14 and 61%. The four are from one study, by way of a later paper's figure, of films rich in H whose ratio we took to be 1:1:1, and don't lie on one line: deuterium's slope up to 200 °C is 0.89 eV, and H's from 300 °C is 1.29. In crystalline ZnO, where we set no bar as measured slopes disagree, HSE06's diffusivity at 300 °C was about 85 times two measured ones, which traps may lower. Models of films' anneals and transistors' drift that were built on like calculations have missed their tests against measurements.", "cell": {"name": "cell 2", "atoms": "In32 Ga16 Zn24 O96", "side_Å": 12.93, "film's_density_g/cm³": 6.04, "defects_per_cm³": "5e+20"}, "search": "432 relaxations and 360 tried hops gave 313 minima and 325 saddles that were kept. Of those, 2 sites and 11 tops were converged at 540 eV and kept, which in r²SCAN at 300 °C have 100% of the defect's time and 45% of the resistance. The main ones are given.", "lowest_sites": [{"site": "O 140 (In2Zn)", "hydrogen": [{"nearest_O_Å": 0.985, "next_O_Å": 1.84, "between_those_O_Å": 2.81, "nearest_O's_metals": "In at 2.17 Å (5 O), In at 2.23 Å (6 O)", "Bader_charge_e": 0.6}], "film's_change": {"furthest_move": "Zn by 0.78 Å", "move_over_0.5_Å": "1 Zn and 2 O", "bonds_broken": "1 Zn–O", "bonds_made": "1 Zn–O"}, "over_the_lowest_eV": {"r²SCAN": 0.0, "HSE06": 0.0, "DD-PBE0": 0.0, "HISS": 0.0, "HSE06, relaxed": 0.0}, "share_of_the_defect's_time_in_r²SCAN": {"100 °C": "100%", "400 °C": "99%"}}, {"site": "O 109 (In3)", "hydrogen": [{"nearest_O_Å": 0.995, "next_O_Å": 1.82, "between_those_O_Å": 2.82, "nearest_O's_metals": "In at 2.23 Å (5 O), In at 2.26 Å (6 O), In at 2.31 Å (5 O)", "Bader_charge_e": 0.61}], "film's_change": {"furthest_move": "O by 0.45 Å"}, "over_the_lowest_eV": {"r²SCAN": 0.3, "HSE06": 0.37, "DD-PBE0": 0.38, "HISS": 0.45, "HSE06, relaxed": 0.36}, "share_of_the_defect's_time_in_r²SCAN": {"100 °C": "0%", "400 °C": "0%"}}], "lowest_way_across_in_r²SCAN": {"steps": 18, "sites": "O 142 (InGaZn), O 113 (In3), O 88 (In2Ga), O 134 (In2Zn2), O 84 (In2Zn), O 116 (InGaZn), O 124 (In2GaZn), O 89 (InGa2Zn), O 104 (In2Ga), O 165 (In2Zn), O 142 (InGaZn)"}, "limiting_steps": [{"step": "the proton turns on its O", "top": "a saddle", "sites": ["InGaZn"], "H_moves_Å": 2.42, "film's_change": {"furthest_move": "O by 0.49 Å"}, "hydrogen": [{"nearest_O_Å": 0.964, "next_O_Å": 2.05, "between_those_O_Å": 2.91, "nearest_O's_metals": "Ga at 1.84 Å (4 O), Zn at 2.00 Å (4 O)", "Bader_charge_e": 0.55}], "atoms_within_3.5_Å_of_the_moving_H_xyz": "H 0.00 0.00 0.00; O -0.68 0.30 -0.61; O 1.39 0.52 1.42; Ga -1.77 1.32 0.47; In 2.31 0.04 -0.39; In -0.09 -0.74 2.41; Zn -0.55 -0.55 -2.42; O -1.29 1.04 2.20; O 1.79 -2.02 -0.60; O -1.47 -2.05 1.57; O 1.80 1.22 -2.04; O -0.88 -2.32 -1.78; Zn -1.02 -3.01 -0.01", "imaginary_wavenumber_cm⁻¹": 387, "over_the_lowest_site_eV": {"r²SCAN": 1.49, "HSE06": 1.48, "DD-PBE0": 1.48, "HISS": 1.5, "HSE06, relaxed": 1.47}, "prefactor_from_r²SCAN's_lowest_site_THz": {"100 °C": 20.0, "200 °C": 21.0, "300 °C": 22.0, "400 °C": 23.0}, "share_of_the_network's_resistance_in_r²SCAN": {"100 °C": "21%", "400 °C": "19%"}, "sets_the_barrier_in": ["r²SCAN"]}, {"step": "the proton moves to another O", "top": "a saddle", "sites": ["GaZn2", "In2Ga"], "H_moves_Å": 1.37, "film's_change": {"furthest_move": "O by 0.34 Å"}, "hydrogen": [{"nearest_O_Å": 1.231, "next_O_Å": 1.25, "between_those_O_Å": 2.37, "nearest_O's_metals": "Ga at 2.06 Å (5 O), In at 2.19 Å (5 O), In at 2.21 Å (6 O)", "Bader_charge_e": 0.59}], "atoms_within_3.5_Å_of_the_moving_H_xyz": "H 0.00 0.00 0.00; O -0.21 -0.11 1.21; O 0.87 0.17 -0.88; Ga 1.80 -0.17 0.79; Zn -0.05 1.89 -1.43; O -1.72 0.66 -1.75; In -0.64 -2.25 1.34; O 1.65 -2.11 0.71; In -1.21 1.77 1.80; O -0.58 2.82 0.11; Ga -1.71 -1.20 -1.99; O -1.54 -2.47 -0.56; Zn 1.41 -0.84 -2.48; O -0.16 -2.00 -2.69; O 2.28 2.35 0.98", "imaginary_wavenumber_cm⁻¹": 1186, "over_the_lowest_site_eV": {"r²SCAN": 1.48, "HSE06": 1.58, "DD-PBE0": 1.61, "HISS": 1.77, "HSE06, relaxed": 1.57}, "prefactor_from_r²SCAN's_lowest_site_THz": {"100 °C": 790.0, "200 °C": 250.0, "300 °C": 130.0, "400 °C": 85.0}, "share_of_the_network's_resistance_in_r²SCAN": {"100 °C": "3%", "400 °C": "10%"}}, {"step": "the proton turns on its O", "top": "a saddle", "sites": ["In2GaZn"], "H_moves_Å": 1.69, "film's_change": {"furthest_move": "O by 0.47 Å", "bonds_broken": "1 Zn–O", "bonds_made": "1 Ga–O"}, "hydrogen": [{"nearest_O_Å": 0.963, "next_O_Å": 2.3, "between_those_O_Å": 3.04, "nearest_O's_metals": "Ga at 1.87 Å (4 O), In at 2.29 Å (6 O)", "Bader_charge_e": 0.55}], "atoms_within_3.5_Å_of_the_moving_H_xyz": "H 0.00 0.00 0.00; O 0.84 -0.21 -0.41; Ga 1.76 -0.89 1.07; O -1.52 -1.22 1.22; O -1.46 1.32 -1.19; In -2.09 0.73 0.67; O -0.31 1.89 1.30; In 0.21 0.90 -2.32; O 1.41 0.01 2.64; Zn 0.91 2.88 0.17; O 0.85 -2.44 1.70; Zn 0.00 -3.09 0.12; In -0.51 -1.18 3.05; O -0.36 -1.09 -3.14", "imaginary_wavenumber_cm⁻¹": 481, "over_the_lowest_site_eV": {"r²SCAN": 1.44, "HSE06": 1.48, "DD-PBE0": 1.49, "HISS": 1.58, "HSE06, relaxed": 1.48}, "prefactor_from_r²SCAN's_lowest_site_THz": {"100 °C": 24.0, "200 °C": 23.0, "300 °C": 23.0, "400 °C": 24.0}, "share_of_the_network's_resistance_in_r²SCAN": {"100 °C": "4%", "400 °C": "1%"}, "sets_the_barrier_in": ["HSE06", "DD-PBE0", "HSE06, relaxed"]}, {"step": "the proton moves to another O", "top": "a saddle", "sites": ["In2Zn", "InGaZn"], "H_moves_Å": 2.16, "film's_change": {"furthest_move": "O by 0.90 Å", "move_over_0.5_Å": "3 O", "bonds_broken": "1 In–O and 1 Ga–O", "bonds_made": "1 In–O and 2 Zn–O"}, "hydrogen": [{"nearest_O_Å": 1.214, "next_O_Å": 1.26, "between_those_O_Å": 2.46, "nearest_O's_metals": "Zn at 1.94 Å (4 O), In at 2.14 Å (5 O), In at 2.39 Å (5 O)", "Bader_charge_e": 0.6}], "atoms_within_3.5_Å_of_the_moving_H_xyz": "H 0.00 0.00 0.00; O -0.23 -0.81 0.87; O 0.45 0.94 -0.72; Zn 0.14 -2.16 -0.47; Ga -0.60 2.24 0.06; In 1.09 0.39 2.06; O 0.29 -1.43 -2.24; Zn 0.52 0.43 -2.66; O -0.26 2.08 1.86; O -2.41 1.84 0.32; O 2.91 -1.02 -0.95; O 2.56 1.62 1.21; In 3.07 1.10 -0.71", "imaginary_wavenumber_cm⁻¹": 1027, "over_the_lowest_site_eV": {"r²SCAN": 1.36, "HSE06": 1.45, "DD-PBE0": 1.47, "HISS": 1.6, "HSE06, relaxed": 1.42}, "prefactor_from_r²SCAN's_lowest_site_THz": {"100 °C": 1000.0, "200 °C": 350.0, "300 °C": 190.0, "400 °C": 130.0}, "share_of_the_network's_resistance_in_r²SCAN": {"100 °C": "0%", "400 °C": "0%"}, "sets_the_barrier_in": ["HISS"]}], "long-range_barrier_eV": {"r²SCAN": 1.49, "HSE06": 1.48, "DD-PBE0": 1.49, "HISS": 1.6, "HSE06, relaxed": 1.48}, "its_range_across_methods": {"eV": 0.12, "percent_of_their_mean": 8}, "that_barrier_plus_the_lowest_site's_formation_energy_eV": {"r²SCAN": -0.04, "HSE06": 0.08, "DD-PBE0": 0.44, "HISS": 0.48, "HSE06, relaxed": 0.12}, "level_(+1/−1)_between_the_lowest_forms,_with_H⁻_alone_at_−1,_from_the_conduction_edge_eV": {"r²SCAN": 1.09, "HSE06": 0.95, "DD-PBE0": 0.58, "HISS": 0.58, "HSE06, relaxed": 0.91}, "that_level_with_the_lower_of_H⁻_and_a_hydroxyl_beside_two_trapped_electrons_eV": {"r²SCAN": 1.05, "HSE06": 0.85, "DD-PBE0": 0.49, "HISS": 0.5, "HSE06, relaxed": 0.82}, "methods_agree_on_that_one's_sign": true, "note_on_it": "In r²SCAN it rests on a shallow trap, whose electrons the band may take in a larger cell.", "diffusivity": {"100 °C": {"log10_of_D_in_cm²/s": {"r²SCAN": -20.5, "HSE06": -20.9, "DD-PBE0": -21.0, "HISS": -21.5, "HSE06, relaxed": -20.9}, "range_in_decades": 1.0, "log10_of_D_at_the_edge": "the same", "proton's_over_deuteron's_in_r²SCAN": 1.8}, "200 °C": {"log10_of_D_in_cm²/s": {"r²SCAN": -16.3, "HSE06": -16.6, "DD-PBE0": -16.7, "HISS": -17.2, "HSE06, relaxed": -16.6}, "range_in_decades": 0.9, "log10_of_D_at_the_edge": "the same", "proton's_over_deuteron's_in_r²SCAN": 1.7}, "300 °C": {"log10_of_D_in_cm²/s": {"r²SCAN": -13.6, "HSE06": -13.9, "DD-PBE0": -13.9, "HISS": -14.4, "HSE06, relaxed": -13.8}, "range_in_decades": 0.8, "log10_of_D_at_the_edge": "the same", "proton's_over_deuteron's_in_r²SCAN": 1.7}, "400 °C": {"log10_of_D_in_cm²/s": {"r²SCAN": -11.6, "HSE06": -11.9, "DD-PBE0": -11.9, "HISS": -12.3, "HSE06, relaxed": -11.9}, "range_in_decades": 0.7, "log10_of_D_at_the_edge": "the same", "proton's_over_deuteron's_in_r²SCAN": 1.6}}, "Arrhenius_fit_of_D": {"activation_energy_eV": {"r²SCAN": 1.47, "HSE06": 1.5, "DD-PBE0": 1.5, "HISS": 1.53, "HSE06, relaxed": 1.49}, "log10_of_D0_in_cm²/s": {"r²SCAN": -0.6, "HSE06": -0.7, "DD-PBE0": -0.7, "HISS": -0.9, "HSE06, relaxed": -0.7}}, "notes": ["The defect was undone at 42 minima of charge +1, and the film gained under 0.05 eV at each.", "At 1 of the converged sites and tops the run in relaxed HSE06 failed or moved away, so the HSE06 single point stands in, plus the others' mean change on relaxing."], "run_times": ["rough r²SCAN relaxations of a search, in our DFT code, 48 runs (168 atoms): 44 to 211 s each on 4 vCPUs (AMD EPYC, Intel Xeon).", "rough r²SCAN searches for saddles, from guesses or nudged elastic bands, with their descents, in our DFT code, 120 runs (169 atoms): 858 to 4,164 s each on 4 vCPUs (AMD EPYC, Intel Xeon).", "r²SCAN relaxation and single point, in our DFT code, 2 runs (169 atoms): 16 to 19 s each on one H200.", "single points in HSE06, DD-PBE0, HISS, with the search for lower states, in our DFT code, 11 runs (169 atoms): 41 to 63 s each on one H200.", "HSE06 relaxation and single point, in our DFT code, 2 runs (169 atoms): 21 to 23 s each on one H200.", "the whole cell's rough r²SCAN force constants, by finite differences, in our DFT code, 11 runs (169 atoms): 124 to 183 s each on one H200.", "r²SCAN saddle search and single point, in our DFT code, 9 runs (169 atoms): 13 to 20 s each on one H200.", "HSE06 saddle search and single point, in our DFT code, 9 runs (169 atoms): 28 to 84 s each on one H200.", "the molecule H₂ in each method, in our DFT code (2 atoms): 179 s on 8 vCPUs (AMD EPYC).", "r²SCAN saddle search and single point, in our DFT code, 2 runs (169 atoms): 341 to 344 s each on 8 vCPUs (Intel Xeon).", "single points in HSE06, DD-PBE0, HISS, with the search for lower states, in our DFT code, 2 runs (169 atoms): 43 to 49 s each on one H100.", "HSE06 saddle search and single point, in our DFT code, 2 runs (169 atoms): 32 to 33 s each on one H100.", "the whole cell's rough r²SCAN force constants, by finite differences, in our DFT code, 2 runs (169 atoms): 152 to 166 s each on one H100."]}